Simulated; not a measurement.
{"formula": "Ni3Sn4", "space_group": "C2/m", "property": "the elastic constants, and the bulk, shear and Young's moduli", "method": {"name": "small strains, starting from the crystal as relaxed in r²SCAN+D4", "program": "our DFT code", "run_in": "r²SCAN+D4", "as_run": ["Our DFT code strained the relaxed crystal, in r²SCAN+D4."], "in_general": "The cell is strained slightly along each independent direction, its atoms are relaxed, and the elastic constants are read from the stresses, in the ground state's own method and magnetic order. The moduli are Hill's means for a dense polycrystal at 0 K. They say how a perfect crystal gives at first, and nothing of when it yields or breaks. Our DFT code, VASP or ABINIT gives the forces and stresses, and our own scripts fit the constants to them. Outside our DFT code they also relax the atoms, and they correct VASP's stress for its cutoff."}, "notes": ["Our DFT code strained the relaxed crystal, in r²SCAN+D4."], "structure": {"cell": {"a": 12.144, "b": 4.043, "c": 5.183, "beta": 105.1}, "sites": [["Ni", "2a", 0, 0, 0], ["Ni", "4i", 0.2156, 0, 0.3363], ["Sn", "4i", 0.1721, 0, 0.8125], ["Sn", "4i", 0.4275, 0, 0.6862]], "relaxed_in": "r²SCAN+D4", "starting_structure": "a measured one from the Crystallography Open Database"}, "values": {"bulk_modulus_in_GPa": 116, "shear_modulus_in_GPa": 57, "Young's_modulus_in_GPa": 148}, "notes_on_the_results": {"notes": ["Elastic constants in GPa (atoms relaxed under strains of about 2%, x along a and y in the plane of a and b): C₁₁ = 208, C₁₂ = 74.2, C₁₃ = 72.7, C₂₂ = 180, C₂₃ = 90.4, C₃₃ = 192, C₄₄ = 70.8, C₅₅ = 59.0, C₆₆ = 52.3, C₁₅ = −27.1, C₂₅ = 6.6, C₃₅ = −9.3, C₄₆ = 10.7.", "A polycrystal, by Hill's mean: bulk modulus 116 GPa, shear modulus 57.3 GPa, Young's modulus 148 GPa, Poisson's ratio 0.29.", "A scan of these strained cells with the program dftd4 found no sharp step in D4."]}, "run_times": {"this_calculation": ["Our DFT code, r²SCAN+D4 relaxation in a fixed cell for the elastic constants, 9 runs (7 atoms, 3,757 k-points): from 1.9 min (3 steps) to 8.5 min (5 steps) on 16 vCPUs, summing to 41 min.", "dftd4, D4 dispersion coefficients under strain (7 atoms): 1 s on 4 vCPUs (AMD EPYC).", "Together these used 11 vCPU-hours."]}}